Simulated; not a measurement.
{"formula": "LaCoIrO6", "space_group": "P312", "property": "lattice thermal conductivity", "of": {"temperature_K": 600}, "method": {"name": "the phonons' Boltzmann equation with three-phonon, four-phonon and isotope scattering but none by spins, and wave-like tunnelling between branches, on forces from r²SCAN+U", "program": "The DFT code, phono3py 4.13 and FourPhonon 1.3, with our own scripts for the force constants", "known_error": "In our test of r²SCAN near 300 K on 44 crystals that are bonded in three dimensions, it lay typically 13% above single crystals' measured values and 50% above polycrystals', and one in ten was off by a factor of 2. None of those was a metal or a magnet, or held hydrogen."}, "notes": ["Co and Ir are ordered here on sites with like surroundings, over which a real sample may mix them at random. The conductivity is the ordered model's. Scattering by disorder is left out, so the disordered alloy's may be several times lower, above all where it mixes unlike masses.", "The conductivity is a mean over directions, for the perfect lattice as it is at 0 K, whether or not that survives to this temperature.", "The strongest bonds set the cubic forces' share, which says little of a loosely held atom.", "The carriers' medians are weighted by the heat that each mode carries, and that of the free path needn't be the product of the other two. These medians follow whichever modes still carry the heat, so more scattering can raise them.", "Branches are counted from the lowest at each wavevector.", "The phonons' mesh has 1,089 wavevectors, and a listed mode's share of the heat is that of all its equivalent wavevectors together. The modes nearest Γ also stand for the longer waves that the mesh misses, so their shares, and those of the lowest frequencies, depend on the mesh.", "Tunnelling between branches is in the conductivity, and is left out of the shares of the heat and of the medians.", "The heat capacity and the diffusivity too are the vibrations' alone.", "Wavevectors q are in the reciprocal axes of the conventional cell.", "The values leave out spin–orbit coupling.", "The remaining notes are on the crystal's structure and ground state.", "The magnetic orders were compared without spin–orbit coupling, which is strong on Ir, and can change which is lowest.", "r²SCAN+U can choose the wrong magnetic order, or give one to a crystal that really has none."], "caution": "Some of these results are doubtful; see the notes after them.", "values": {"conductivity_W_per_m_K": 2.7, "conductivity_by_axis_W_per_m_K": {"a": 2.9, "b": 2.9, "c": 2.5}, "isotopically_pure_conductivity_W_per_m_K": 2.7, "conductivity_in_100_nm_grains_W_per_m_K": 2.4, "conductivity_by_axis_within_one_100_nm_grain_W_per_m_K": {"a": 2.5, "b": 2.5, "c": 2.1}, "frequency_below_which_heat_is_carried_in_100_nm_grains_cm-1": {"50%": 74, "90%": 290}, "percent_of_heat_by_the_lowest_three_branches_in_100_nm_grains": 70, "lattice_thermal_diffusivity_mm2_per_s": 0.92, "isochoric_heat_capacity_MJ_per_m3_K": 2.99, "heat_carriers": {"median_free_path_nm": 7.9, "median_speed_km_per_s": 2.6, "median_lifetime_ps": 3.4, "percent_of_heat_capacity_that_carries_half_the_heat": 1.9}, "frequency_below_which_heat_is_carried_cm-1": {"50%": 68, "90%": 270}, "percent_of_heat_by_frequency_cm-1": {"0 to 50": 31, "50 to 100": 44, "100 to 150": 7, "150 to 200": 5, "200 to 250": 3, "250 to 300": 3, "300 to 350": 3, "over 350": 5}, "percent_of_heat_by_branch": {"1": 20, "2": 27, "3": 27, "4": 3, "5": 1, "6": 5, "7 to 27": 17}, "modes_that_carry_the_most_heat": [{"branch": 3, "at": "q = (1/11, 0, 0)", "equivalent_wavevectors": 6, "frequency_cm-1": 40, "speed_km_per_s": 5.6, "lifetime_ps": 17, "percent_of_heat": 7.5}, {"branch": 2, "at": "q = (1/11, 0, 1/9)", "equivalent_wavevectors": 12, "frequency_cm-1": 29, "speed_km_per_s": 3.1, "lifetime_ps": 14, "percent_of_heat": 3.5}, {"branch": 3, "at": "q = (1/11, 0, 1/9)", "equivalent_wavevectors": 12, "frequency_cm-1": 53, "speed_km_per_s": 5.1, "lifetime_ps": 4.5, "percent_of_heat": 3.0}, {"branch": 3, "at": "q = (0, 0, 1/9)", "equivalent_wavevectors": 2, "frequency_cm-1": 35, "speed_km_per_s": 4.8, "lifetime_ps": 19, "percent_of_heat": 2.4}, {"branch": 1, "at": "q = (1/11, 0, 1/9)", "equivalent_wavevectors": 12, "frequency_cm-1": 25, "speed_km_per_s": 3.0, "lifetime_ps": 9.9, "percent_of_heat": 2.3}, {"branch": 2, "at": "q = (1/11, 0, 0)", "equivalent_wavevectors": 6, "frequency_cm-1": 23, "speed_km_per_s": 3.4, "lifetime_ps": 13, "percent_of_heat": 2.0}, {"branch": 3, "at": "q = (1/11, 1/11, 0)", "equivalent_wavevectors": 6, "frequency_cm-1": 68, "speed_km_per_s": 5.2, "lifetime_ps": 5.5, "percent_of_heat": 1.6}, {"branch": 3, "at": "q = (1/11, 0, 2/9)", "equivalent_wavevectors": 12, "frequency_cm-1": 75, "speed_km_per_s": 3.9, "lifetime_ps": 5.2, "percent_of_heat": 1.6}], "heat_capacity_weighted_anharmonic_linewidth_percent_of_frequency": 2.7, "cubic_forces_at_classical_thermal_displacements_percent_of_harmonic": 21, "four_phonon_percent_of_heat_carrying_phonons_scattering": 11, "tunnelling_percent_of_conductivity": 10}, "structure": {"cell": {"a": 5.053, "c": 5.208}, "sites": [["La", "1a", 0, 0, 0], ["Co", "1d", "1/3", "2/3", 0.5], ["Ir", "1f", "2/3", "1/3", 0.5], ["O", "6l", 0.0035, 0.3724, 0.7028]], "relaxed_in": "r²SCAN+U (U = 2.3 eV on Co)", "starting_structure": "a calculated one from the Alexandria database"}, "ground_state": {"method": "r²SCAN+U", "program": "dft", "energy_above_hull_meV_per_atom": 8, "magnetic_order": "antiferromagnetic", "kind_of_order_is_decided_in_this_method": false}, "notes_on_the_results": {"notes": ["The force constants were fitted to the forces in 38 randomly displaced supercells, without the long-range forces of Born charges, which couldn't be calculated.", "The forces are those of the antiferromagnetic state that was calculated, at 0 K. Its spins then have less symmetry than the crystal, so the fit averages the force constants over their domains, and misses the harmonic forces by 2.8%. Heat that the spins carry is left out, and so is their scattering of phonons. That scattering would lower the lattice's part, above all where the spins are disordered. In our test at 300 K, MnF₂, MnO and MnTe, and NiO and Fe₂O₃ with a U, came out at 0.7 to 1.4 times their measured conductivities, but Cr₂O₃ at 3.4 times.", "The conductivity would be 12% higher without four-phonon scattering, and unchanged in the relaxation-time approximation.", "Our own correction for the longest sound waves, which phono3py's mesh samples poorly, gives 9% of the conductivity.", "The grains' walls are taken to scatter every phonon. The conductivity in grains includes 0.27 W/(m K) of tunnelling, which was calculated again with the walls' scattering added to the modes' widths. The values by axis within one grain include tunnelling.", "Tunnelling isn't calculated again for the mean values without four-phonon scattering and with one isotope of each element, but is held at 0.27 W/(m K).", "By the fitted force constants, the lowest optical mode at Γ is 113 cm⁻¹, moving the atoms mostly perpendicular to c, with 71% of its kinetic energy on La and 16% on Ir; and the lowest mode of the waves that double the cell, at L, is 27 cm⁻¹, moving the atoms mostly perpendicular to c, with 47% of its kinetic energy on La, 27% on Ir and 19% on O. Under 40 cm⁻¹ the fit can be off by tens of cm⁻¹, and can hide a weak instability. A mode can be low because its atoms are heavy, so these shares needn't show which atom is held most loosely.", "A separate calculation of its harmonic spectrum, by frozen waves, found no imaginary mode at its own wavevectors.", "The remaining notes are on the crystal's structure and ground state.", "The magnetic order is undecided, since the states that were compared may fill their orbitals differently.", "In its magnetic order, a distortion shifts atoms by up to 0.01 Å, which is averaged out in the structure that is given.", "The crystal has moments on Ir, which has no U, and in our tests on such compounds the gap in r²SCAN+U was typically a third of HSE06's."]}, "run_times": {"this_property": ["Drawing of randomly displaced supercells: 3 s on 4 vCPUs (AMD EPYC).", "r²SCAN+U single point, 44 runs (spin-polarised): from 1.9 min (108 atoms, 4 k-points) to 32 min (180 atoms, 12 k-points) on 16 vCPUs (AMD EPYC), summing to 6.1 h.", "PBEsol+U single point, 8 runs (36 atoms, spin-polarised): from 12 s (30 k-points) to 48 s (120 k-points) on 16 vCPUs (AMD EPYC), summing to 3.4 min.", "PBEsol+U search for the lowest filling of the orbitals (36 atoms, 9 k-points, spin-polarised, light settings): 4.3 min on 4 vCPUs (AMD EPYC).", "PBEsol+U relaxation (36 atoms, 48 k-points, spin-polarised, 11 steps): 95 s on 16 vCPUs (AMD EPYC).", "PBEsol+U single point with band energies, 2 runs (36 atoms, 98 k-points, spin-polarised): 60 s (bands at 26 k-points) and 2.1 min (bands at 120 k-points) on 16 vCPUs (AMD EPYC).", "PBEsol+U DFPT permittivity and Born charges with their ground state (36 atoms, 98 k-points, further k-points of its own for the field's response, spin-polarised): 6.0 min on 16 vCPUs (AMD EPYC).", "phono3py and FourPhonon, phonon Boltzmann transport with three-phonon scattering and randomly sampled four-phonon processes, after a fit of force constants to given forces (9 atoms, 1,089 three-phonon q-points): 5.1 min on 16 vCPUs (AMD EPYC).", "Together these used 102 vCPU-hours."]}}